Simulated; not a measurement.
{"series": "Exchange of Cp in MCp(cod) with H2, in the gas", "what_changes": "the central atom, M", "about": "These values are gathered from the members' own records, and the series may have further members that aren't given here. A pair of members is compared in the methods that have both. The methods disagree on it if two put it in opposite orders, each by more than any stated margin, and it's otherwise too close to tell if one is within that margin. Signs are counted likewise. A percentage is null where the mean size is within the margin. Agreement between methods doesn't show that they're right.", "quantities": [{"quantity": "the reaction's enthalpy at 298 K, in kJ/mol", "methods_and_checks": ["Single points, in Gaussian bases, on PBE0-D3(BJ) structures, with shared vibrational and spin–orbit terms. CCSD(T) is in a triple-zeta basis, with MP2's correction to quadruple zeta. A member may never have been made. The check that follows covers only the members that are marked as within it. On 30 measured exchange enthalpies (nearly all the mean, per ligand, of replacing all of a centre's halides, methyls or hydrides with HF or water), ωB97M-V is off by a mean of 5 kJ/mol (11%), and passes the marks that were set beforehand."], "members": [{"member": "CoCp(cod)", "note": "ωB97M-V's reaction energy is 89 kJ/mol below CCSD(T)'s 281 (both electronic), so the main value is unsure. The methods disagree on the spin of CoH(cod): the broken-symmetry singlet (a mixture of spins, with ⟨S²⟩ = 0.72 in ωB97M-V) is lower in ωB97M(2). Every value is for the triplet. Its own record has more doubts.", "ωB97M-V": 194.2, "PBE0-D3(BJ)": 192.2, "r²SCAN-D4": 247.6, "ωB97M(2)": 402.6, "CCSD(T)": 282.9}, {"member": "RhCp(cod)", "ωB97M-V": 205.9, "PBE0-D3(BJ)": 202.8, "r²SCAN-D4": 206.7, "ωB97M(2)": 240.4, "CCSD(T)": 223.6}, {"member": "IrCp(cod)", "ωB97M-V": 241.4, "PBE0-D3(BJ)": 231.9, "r²SCAN-D4": 224.7, "ωB97M(2)": 265.4, "CCSD(T)": 240.3}], "agreement": {"margin": 4.0, "all methods": {"on_each_member's_sign": {"agree": 3, "disagree": 0}, "on_each_pair's_order": {"agree": 1, "disagree": 2}}, "PBE0-D3(BJ) against ωB97M-V": {"on_each_member's_sign": {"agree": 3, "disagree": 0}, "on_each_pair's_order": {"agree": 3, "disagree": 0}, "mean_difference": -4.87, "mean_absolute_difference_as_percent_of_the_mean_size": 2.3, "mean_absolute_difference_in_changes_between_members_as_percent_of_their_mean_size": 15.9}, "r²SCAN-D4 against ωB97M-V": {"on_each_member's_sign": {"agree": 3, "disagree": 0}, "on_each_pair's_order": {"agree": 1, "disagree": 2}, "mean_difference": 12.5, "mean_absolute_difference_as_percent_of_the_mean_size": 11.1, "mean_absolute_difference_in_changes_between_members_as_percent_of_their_mean_size": 148.5}, "ωB97M(2) against ωB97M-V": {"on_each_member's_sign": {"agree": 3, "disagree": 0}, "on_each_pair's_order": {"agree": 1, "disagree": 2}, "mean_difference": 89.0, "mean_absolute_difference_as_percent_of_the_mean_size": 41.6, "mean_absolute_difference_in_changes_between_members_as_percent_of_their_mean_size": 390.7}, "CCSD(T) against ωB97M-V": {"on_each_member's_sign": {"agree": 3, "disagree": 0}, "on_each_pair's_order": {"agree": 1, "disagree": 2}, "mean_difference": 35.1, "mean_absolute_difference_as_percent_of_the_mean_size": 16.8, "mean_absolute_difference_in_changes_between_members_as_percent_of_their_mean_size": 190.3}}}, {"quantity": "the saddle point's enthalpy over the separate reactants at 298 K, in kJ/mol", "methods_and_checks": ["Single points, in Gaussian bases, on PBE0-D3(BJ) structures, with shared vibrational and spin–orbit terms. CCSD(T) is in a triple-zeta basis, with MP2's correction to quadruple zeta. A member may never have been made. The check that follows covers only the members that are marked as within it. A check on 9 measured activation energies (of β-hydride elimination from alkyls of B, Al and Ga, and of the decay of SiH4, Si2H6 and GeH4) missed its marks, as only 5 gave a saddle in PBE0. With ωB97M-V added for such saddles, 9 of the same cases give one, and ωB97M-V is off by a mean of 10 kJ/mol (6.3%), and most on Si2H6, whose saddle lies under its products. Its changes between like molecules are 83% off, and too few are clear for a verdict. Any complex of the two reactants isn't calculated here. Where a Lewis acid meets a base such as NH3 or H2O, the barrier from their complex can be higher by 100 kJ/mol or more."], "members": [{"member": "CoCp(cod)", "note": "The saddle is a singlet, and leads to products of that spin or to their complex. Reaching the triplet product needs a change of spin, and a saddle in that spin may lie lower. Oxidative addition followed by reductive elimination, a common path on a centre with d electrons to spare, wasn't searched. ωB97M-V's reaction energy is 89 kJ/mol below CCSD(T)'s 281 (both electronic), so the main value is unsure. In ωB97M-V, the saddle is a mixture of spins (⟨S²⟩ is 1.00, against 0.00 for a pure singlet), and its energy isn't corrected for that. Its own record has more doubts.", "ωB97M-V": 232.9, "PBE0-D3(BJ)": 204.2, "r²SCAN-D4": 215.1, "ωB97M(2)": 323.8}, {"member": "RhCp(cod)", "note": "In enthalpy the saddle lies below the separate products, so parting those takes more than this barrier. Oxidative addition followed by reductive elimination, a common path on a centre with d electrons to spare, wasn't searched.", "ωB97M-V": 160.5, "PBE0-D3(BJ)": 139.7, "r²SCAN-D4": 132.2, "ωB97M(2)": 170.8, "CCSD(T)": 165.3}], "agreement": {"margin": 4.0, "all methods": {"on_each_member's_sign": {"agree": 2, "disagree": 0}, "on_each_pair's_order": {"agree": 1, "disagree": 0}}, "PBE0-D3(BJ) against ωB97M-V": {"on_each_member's_sign": {"agree": 2, "disagree": 0}, "on_each_pair's_order": {"agree": 1, "disagree": 0}, "mean_difference": -24.8, "mean_absolute_difference_as_percent_of_the_mean_size": 12.6, "mean_absolute_difference_in_changes_between_members_as_percent_of_their_mean_size": 10.9}, "r²SCAN-D4 against ωB97M-V": {"on_each_member's_sign": {"agree": 2, "disagree": 0}, "on_each_pair's_order": {"agree": 1, "disagree": 0}, "mean_difference": -23.1, "mean_absolute_difference_as_percent_of_the_mean_size": 11.7, "mean_absolute_difference_in_changes_between_members_as_percent_of_their_mean_size": 14.5}, "ωB97M(2) against ωB97M-V": {"on_each_member's_sign": {"agree": 2, "disagree": 0}, "on_each_pair's_order": {"agree": 1, "disagree": 0}, "mean_difference": 50.6, "mean_absolute_difference_as_percent_of_the_mean_size": 25.7, "mean_absolute_difference_in_changes_between_members_as_percent_of_their_mean_size": 111.3}}}]}